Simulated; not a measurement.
{"series": "Films of Pd (fcc) with diffuse faces", "what_changes": "the face and the current's direction", "about": "These values are gathered from the members' own records, and the series may have further members that aren't given here. A pair of members is compared in the methods that have both. The methods disagree on it if two put it in opposite orders, each by more than any stated margin, and it's otherwise too close to tell if one is within that margin. Signs are counted likewise. A percentage is null where the mean size is within the margin. Agreement between methods doesn't show that they're right.", "quantities": [{"quantity": "the resistivity at 10 nm and 295 K, in µΩ cm", "methods_and_checks": ["Plane-wave PAW DFT, on perfect crystals, each at its functional's own 0 K lattice. Each film or square line is a flawless single crystal at 295 K, with the bulk's bands, and with walls that are assumed to scatter every electron diffusely. Grain boundaries, liners, surface states and confinement are left out, so the narrowest widths only show that model's limit. It's solved in the relaxation-time approximation, in which each state takes the transport time of the nearest patch of the Fermi surface in the bulk's full Boltzmann solution for scattering by phonons. A mean is over 192 evenly spread orientations, as for long grains in series. This model passed its lab check on elemental metals' films. With diffuse faces the main method differed from 16 measured rises in resistivity of thin single-crystal films, of 6 elemental metals and nearly all from one laboratory, by 39% on average (12 too low), where our limit for passing is 50%, and gave about half of the one magnet's. It differed from 12 less certain values by a factor of 1.5 on average. An earlier study of this model missed a stricter limit on more films. Lines are unchecked. No compound has a firm check. The indices count a conventional cell whose a, b and c are 3.91, 3.91 and 3.91 Å. It came out as an ordered magnet in r²SCAN and RPBE, and is taken as fully ordered there. Its ordering temperature wasn't calculated. Our search can't find a magnetic order that needs a wider cell, or that is lower only once its own lattice has relaxed. A magnet's two spins are assumed to conduct apart, with no mixing and no scattering by magnons, so its resistivity can be far too low and its paths far too long."], "members": [{"member": "(001), with the current along [110]"}, {"member": "(001), with the current at right angles to [110]"}, {"member": "(110), with the current along [1-10]"}, {"member": "(110), with the current at right angles to [1-10]"}, {"member": "(111), with the current along [10-1]"}, {"member": "(111), with the current at right angles to [10-1]"}]}]}